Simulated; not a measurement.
{"series": "Wet etching of Si(NHSiH₃)₂(OH)–NHSiH₃, with 3 further water molecules", "what_changes": "the etchant", "about": "These values are gathered from the members' own records, and the series may have further members that aren't given here. A pair of members is compared in the methods that have both. The methods disagree on it if two put it in opposite orders, each by more than any stated margin, and it's otherwise too close to tell if one is within that margin. Signs are counted likewise. A percentage is null where the mean size is within the margin. Agreement between methods doesn't show that they're right.", "quantities": [{"quantity": "the free-energy barrier at 25 °C, in kJ/mol, as the largest rise from the separate reactants, their complex or an intermediate", "methods_and_checks": ["Each cluster is a free molecule, whose name gives the bond that breaks after a dash, or as atoms 1 and 2 of its SMILES, and one step's rate isn't a film's etch rate. The functionals' values are def2-TZVPD single points by PySCF 2.15.1, in SMD water unless another continuum is named, on B3LYP-D4's structures, which a learned potential proposed, and with B3LYP-D4's vibrations. Any CCSD(T) is Psi4 1.11's DLPNO, with MP2's correction to the basis limit and ωB97M-V's solvation. The separate reactants are the cluster alone, and the etchant with its waters, each at 1 mol/L but for water, which is pure. Every method's barrier is along the path whose top is the lowest found by ωB97M-V, though it may start from a minimum beside that path, and every method's highest free energy is on that same path, which needn't be the lowest by the other methods. These calculations missed their check against measurements. ωB97M-V's barriers are 13 kJ/mol (17%) off on average for molecules in water, and order 49 of 53 clearly different pairs rightly, but its differences are about as far off as the measured ones are large. Against films' etch rates it's 27 kJ/mol (30%) off for Si, Ge and their compounds, and 44 (54%) too low for metals' oxides. It orders only 24 of 35 clear pairs of films rightly, and wrongly makes nitride faster than silica in dilute HF, and Ge slower than Si in H₂O₂.", {"for": ["OH⁻", "H₃O⁺ (hydrolysis)", "water, helped by HF", "water, helped by F⁻", "water, helped by H₃PO₄", "water, helped by H₂PO₄⁻", "water, helped by H₂SO₄", "water, helped by NH₃", "water, helped by NH₄⁺", "water, helped by ethylenediamine", "OH⁻ with N(CH₃)₄⁺", "water, helped by acetic acid"], "about": "Water's own path also runs in such a bath, so a barrier above water's doesn't mean that this etchant slows the step."}, {"for": ["two HF", "HF with H₃O⁺", "F⁻ with NH₄⁺", "HF₂⁻ with NH₄⁺", "HF with HCl", "HF with acetic acid", "H₃PO₄ with H₃O⁺", "H₂SO₄", "water, helped by H₂SO₄", "HCl", "OH⁻ with N(CH₃)₄⁺"], "about": "The etchant's parts start together, and the cost of bringing them together from a dilute bath is left out."}], "members": [{"member": "water", "note": "Direct.", "ωB97M-V": 100.0, "PBE0-D3(BJ)": 100.4, "r²SCAN-D4": 91.6, "LC-ωPBE-D3(BJ)": 101.8, "CCSD(T)": 111.1, "ωB97M-V in C-PCM": 106.6}, {"member": "OH⁻", "note": "Associative.", "ωB97M-V": 58.7, "PBE0-D3(BJ)": 64.0, "r²SCAN-D4": 56.0, "LC-ωPBE-D3(BJ)": 62.2, "CCSD(T)": 62.3, "ωB97M-V in C-PCM": 59.5}, {"member": "H₃O⁺ (hydrolysis)", "note": "Associative.", "ωB97M-V": 47.3, "PBE0-D3(BJ)": 54.7, "r²SCAN-D4": 52.3, "LC-ωPBE-D3(BJ)": 53.3, "CCSD(T)": 49.5, "ωB97M-V in C-PCM": 42.9}, {"member": "HF", "note": "Associative.", "ωB97M-V": 45.4, "PBE0-D3(BJ)": 53.4, "r²SCAN-D4": 44.8, "LC-ωPBE-D3(BJ)": 49.1, "CCSD(T)": 52.6, "ωB97M-V in C-PCM": 55.2}, {"member": "F⁻", "note": "Associative.", "ωB97M-V": 65.1, "PBE0-D3(BJ)": 69.1, "r²SCAN-D4": 54.0, "LC-ωPBE-D3(BJ)": 74.4, "CCSD(T)": 71.2, "ωB97M-V in C-PCM": 64.8}, {"member": "HF₂⁻", "note": "Associative.", "ωB97M-V": 63.6, "PBE0-D3(BJ)": 65.8, "r²SCAN-D4": 53.6, "LC-ωPBE-D3(BJ)": 71.1, "CCSD(T)": 73.3, "ωB97M-V in C-PCM": 64.8}, {"member": "two HF", "note": "Associative. Its zero leaves out the coming together of HF and HF from a dilute bath, whose free energy is +4 kJ/mol by ωB97M-V at 1 mol/L, from three waters round each. Its record lists a doubt.", "ωB97M-V": 39.6, "PBE0-D3(BJ)": 49.8, "r²SCAN-D4": 40.6, "LC-ωPBE-D3(BJ)": 47.1, "ωB97M-V in C-PCM": 41.6}, {"member": "H₂F₃⁻", "note": "Associative.", "ωB97M-V": 37.6, "PBE0-D3(BJ)": 50.5, "r²SCAN-D4": 35.8, "LC-ωPBE-D3(BJ)": 46.6, "ωB97M-V in C-PCM": 58.1}, {"member": "HF with H₃O⁺", "note": "Associative. Its zero leaves out the coming together of HF and H₃O⁺ from a dilute bath, whose free energy is +21 kJ/mol by ωB97M-V at 1 mol/L, from three waters round each.", "ωB97M-V": 28.3, "PBE0-D3(BJ)": 35.9, "r²SCAN-D4": 30.6, "LC-ωPBE-D3(BJ)": 32.8, "ωB97M-V in C-PCM": 26.5}, {"member": "F⁻ with NH₄⁺", "note": "Associative. Its zero leaves out the coming together of F⁻ and NH₄⁺ from a dilute bath, whose free energy is −6 kJ/mol by ωB97M-V at 1 mol/L, from three waters round each.", "ωB97M-V": 56.4, "PBE0-D3(BJ)": 58.4, "r²SCAN-D4": 53.0, "LC-ωPBE-D3(BJ)": 63.3, "ωB97M-V in C-PCM": 55.1}, {"member": "HF₂⁻ with NH₄⁺", "note": "Associative. Its zero leaves out the coming together of HF₂⁻ and NH₄⁺ from a dilute bath, whose free energy is +11 kJ/mol by ωB97M-V at 1 mol/L, from three waters round each.", "ωB97M-V": 57.2, "PBE0-D3(BJ)": 59.4, "r²SCAN-D4": 51.9, "LC-ωPBE-D3(BJ)": 57.6, "ωB97M-V in C-PCM": 65.2}, {"member": "HF with HCl", "note": "Associative. Its zero leaves out the coming together of Cl⁻, H₃O⁺ and HF from a dilute bath, whose free energy is +45 kJ/mol by ωB97M-V at 1 mol/L, from three waters round each.", "ωB97M-V": 27.4, "PBE0-D3(BJ)": 40.3, "r²SCAN-D4": 31.7, "LC-ωPBE-D3(BJ)": 32.4}, {"member": "HF with acetic acid", "note": "Associative. Its zero leaves out the coming together of C₂H₄O₂ and HF from a dilute bath, whose free energy is +5 kJ/mol by ωB97M-V at 1 mol/L, from three waters round each.", "ωB97M-V": 32.2, "PBE0-D3(BJ)": 42.1, "r²SCAN-D4": 32.9, "LC-ωPBE-D3(BJ)": 36.9, "ωB97M-V in C-PCM": 43.1}, {"member": "water, helped by HF", "note": "Associative.", "ωB97M-V": 61.4, "PBE0-D3(BJ)": 67.0, "r²SCAN-D4": 60.5, "LC-ωPBE-D3(BJ)": 65.2, "ωB97M-V in C-PCM": 66.3}, {"member": "water, helped by F⁻", "note": "Associative.", "ωB97M-V": 107.5, "PBE0-D3(BJ)": 108.0, "r²SCAN-D4": 101.5, "LC-ωPBE-D3(BJ)": 108.5, "ωB97M-V in C-PCM": 105.7}, {"member": "H₃PO₄", "note": "Associative. Its record lists a doubt.", "ωB97M-V": 43.0, "PBE0-D3(BJ)": 41.4, "r²SCAN-D4": 41.1, "LC-ωPBE-D3(BJ)": 42.0, "ωB97M-V in C-PCM": 47.1}, {"member": "H₂PO₄⁻", "note": "Associative.", "ωB97M-V": 53.3, "PBE0-D3(BJ)": 52.1, "r²SCAN-D4": 45.9, "LC-ωPBE-D3(BJ)": 50.3, "ωB97M-V in C-PCM": 55.2}, {"member": "H₃PO₄ with H₃O⁺", "note": "Associative. Its zero leaves out the coming together of H₃PO₄ and H₃O⁺ from a dilute bath, whose free energy is +10 kJ/mol by ωB97M-V at 1 mol/L, from three waters round each.", "ωB97M-V": 49.6, "PBE0-D3(BJ)": 49.1, "r²SCAN-D4": 53.4, "LC-ωPBE-D3(BJ)": 47.6}, {"member": "water, helped by H₃PO₄", "note": "Associative. Its record lists a doubt.", "ωB97M-V": 54.1, "PBE0-D3(BJ)": 56.4, "r²SCAN-D4": 54.8, "LC-ωPBE-D3(BJ)": 48.6, "ωB97M-V in C-PCM": 65.9}, {"member": "water, helped by H₂PO₄⁻", "note": "Associative.", "ωB97M-V": 75.9, "PBE0-D3(BJ)": 75.9, "LC-ωPBE-D3(BJ)": 74.9, "ωB97M-V in C-PCM": 82.1}, {"member": "H₂SO₄", "note": "Associative. Its zero leaves out the coming together of HSO₄⁻ and H₃O⁺ from a dilute bath, whose free energy is +21 kJ/mol by ωB97M-V at 1 mol/L, from three waters round each.", "ωB97M-V": 19.1, "PBE0-D3(BJ)": 27.6, "r²SCAN-D4": 24.3, "LC-ωPBE-D3(BJ)": 24.5, "ωB97M-V in C-PCM": 21.0}, {"member": "water, helped by H₂SO₄", "note": "Associative. Its zero leaves out the coming together of HSO₄⁻ and H₃O⁺ from a dilute bath, whose free energy is +13 kJ/mol by ωB97M-V at 1 mol/L, from three waters round each.", "ωB97M-V": 32.0, "PBE0-D3(BJ)": 38.1, "r²SCAN-D4": 37.1, "LC-ωPBE-D3(BJ)": 31.5}, {"member": "HCl", "note": "Associative. Its zero leaves out the coming together of Cl⁻ and H₃O⁺ from a dilute bath, whose free energy is +22 kJ/mol by ωB97M-V at 1 mol/L, from three waters round each.", "ωB97M-V": 42.3, "PBE0-D3(BJ)": 52.7, "r²SCAN-D4": 52.2, "LC-ωPBE-D3(BJ)": 47.1, "ωB97M-V in C-PCM": 44.3}, {"member": "NH₃", "note": "Associative.", "ωB97M-V": 89.4, "PBE0-D3(BJ)": 91.1, "r²SCAN-D4": 87.5, "LC-ωPBE-D3(BJ)": 88.4, "ωB97M-V in C-PCM": 104.0}, {"member": "water, helped by NH₃", "note": "Associative.", "ωB97M-V": 70.5, "PBE0-D3(BJ)": 66.2, "r²SCAN-D4": 56.3, "LC-ωPBE-D3(BJ)": 67.9, "ωB97M-V in C-PCM": 80.2}, {"member": "water, helped by NH₄⁺", "note": "Associative.", "ωB97M-V": 93.4, "PBE0-D3(BJ)": 94.3, "r²SCAN-D4": 88.7, "LC-ωPBE-D3(BJ)": 98.2, "ωB97M-V in C-PCM": 96.9}, {"member": "water, helped by ethylenediamine", "note": "Associative.", "ωB97M-V": 63.4, "LC-ωPBE-D3(BJ)": 65.3, "ωB97M-V in C-PCM": 67.8}, {"member": "OH⁻ with N(CH₃)₄⁺", "note": "Associative. Its zero leaves out the coming together of C₄H₁₂N⁺ and OH⁻ from a dilute bath, whose free energy is +6 kJ/mol by ωB97M-V at 1 mol/L, from three waters round each.", "ωB97M-V": 60.7, "PBE0-D3(BJ)": 63.2, "r²SCAN-D4": 57.7, "LC-ωPBE-D3(BJ)": 60.6, "ωB97M-V in C-PCM": 63.3}, {"member": "NH₂O⁻", "note": "Associative.", "ωB97M-V": 48.9, "PBE0-D3(BJ)": 59.2, "r²SCAN-D4": 47.7, "LC-ωPBE-D3(BJ)": 56.9, "ωB97M-V in C-PCM": 54.3}, {"member": "NH₂OH, by its O", "note": "Associative.", "ωB97M-V": 65.5, "PBE0-D3(BJ)": 58.2, "r²SCAN-D4": 52.2, "LC-ωPBE-D3(BJ)": 59.4, "ωB97M-V in C-PCM": 73.7}, {"member": "HO₂⁻, keeping its O–O bond", "note": "Associative.", "PBE0-D3(BJ)": 59.2, "r²SCAN-D4": 47.0, "LC-ωPBE-D3(BJ)": 63.8, "ωB97M-V in C-PCM": 59.2}, {"member": "H₂O₂, keeping its O–O bond", "note": "Associative.", "ωB97M-V": 95.2, "PBE0-D3(BJ)": 92.8, "r²SCAN-D4": 83.0, "LC-ωPBE-D3(BJ)": 96.6, "ωB97M-V in C-PCM": 96.5}, {"member": "acetic acid", "note": "Associative.", "ωB97M-V": 54.6, "PBE0-D3(BJ)": 56.3, "r²SCAN-D4": 49.8, "LC-ωPBE-D3(BJ)": 56.8, "ωB97M-V in C-PCM": 65.4}, {"member": "water, helped by acetic acid", "note": "Associative.", "ωB97M-V": 66.3, "PBE0-D3(BJ)": 67.2, "r²SCAN-D4": 60.6, "LC-ωPBE-D3(BJ)": 68.0, "ωB97M-V in C-PCM": 72.2}]}, {"quantity": "the path's highest free energy above the separate reactants at 25 °C, in kJ/mol", "methods_and_checks": ["Each cluster is a free molecule, whose name gives the bond that breaks after a dash, or as atoms 1 and 2 of its SMILES, and one step's rate isn't a film's etch rate. The functionals' values are def2-TZVPD single points by PySCF 2.15.1, in SMD water unless another continuum is named, on B3LYP-D4's structures, which a learned potential proposed, and with B3LYP-D4's vibrations. Any CCSD(T) is Psi4 1.11's DLPNO, with MP2's correction to the basis limit and ωB97M-V's solvation. The separate reactants are the cluster alone, and the etchant with its waters, each at 1 mol/L but for water, which is pure. Every method's barrier is along the path whose top is the lowest found by ωB97M-V, though it may start from a minimum beside that path, and every method's highest free energy is on that same path, which needn't be the lowest by the other methods. These calculations missed their check against measurements. ωB97M-V's barriers are 13 kJ/mol (17%) off on average for molecules in water, and order 49 of 53 clearly different pairs rightly, but its differences are about as far off as the measured ones are large. Against films' etch rates it's 27 kJ/mol (30%) off for Si, Ge and their compounds, and 44 (54%) too low for metals' oxides. It orders only 24 of 35 clear pairs of films rightly, and wrongly makes nitride faster than silica in dilute HF, and Ge slower than Si in H₂O₂.", {"for": ["OH⁻", "H₃O⁺ (hydrolysis)", "water, helped by HF", "water, helped by F⁻", "water, helped by H₃PO₄", "water, helped by H₂PO₄⁻", "water, helped by H₂SO₄", "water, helped by NH₃", "water, helped by NH₄⁺", "water, helped by ethylenediamine", "OH⁻ with N(CH₃)₄⁺", "water, helped by acetic acid"], "about": "Water's own path also runs in such a bath, so a barrier above water's doesn't mean that this etchant slows the step."}, {"for": ["two HF", "HF with H₃O⁺", "F⁻ with NH₄⁺", "HF₂⁻ with NH₄⁺", "HF with HCl", "HF with acetic acid", "H₃PO₄ with H₃O⁺", "H₂SO₄", "water, helped by H₂SO₄", "HCl", "OH⁻ with N(CH₃)₄⁺"], "about": "The etchant's parts start together, and the cost of bringing them together from a dilute bath is left out."}], "members": [{"member": "water", "ωB97M-V": 100.0, "PBE0-D3(BJ)": 100.4, "r²SCAN-D4": 91.6, "LC-ωPBE-D3(BJ)": 101.8, "CCSD(T)": 111.1, "ωB97M-V in C-PCM": 106.6}, {"member": "OH⁻", "ωB97M-V": 49.9, "PBE0-D3(BJ)": 53.6, "r²SCAN-D4": 42.9, "LC-ωPBE-D3(BJ)": 55.6, "CCSD(T)": 53.4, "ωB97M-V in C-PCM": 48.0}, {"member": "H₃O⁺ (hydrolysis)", "ωB97M-V": 47.3, "PBE0-D3(BJ)": 54.7, "r²SCAN-D4": 52.3, "LC-ωPBE-D3(BJ)": 53.3, "CCSD(T)": 49.5, "ωB97M-V in C-PCM": 42.9}, {"member": "HF", "ωB97M-V": 45.4, "PBE0-D3(BJ)": 53.4, "r²SCAN-D4": 44.8, "LC-ωPBE-D3(BJ)": 49.1, "CCSD(T)": 52.6, "ωB97M-V in C-PCM": 55.2}, {"member": "F⁻", "ωB97M-V": 65.1, "PBE0-D3(BJ)": 69.1, "r²SCAN-D4": 54.0, "LC-ωPBE-D3(BJ)": 74.4, "CCSD(T)": 71.2, "ωB97M-V in C-PCM": 64.8}, {"member": "HF₂⁻", "ωB97M-V": 63.6, "PBE0-D3(BJ)": 65.8, "r²SCAN-D4": 53.6, "LC-ωPBE-D3(BJ)": 71.1, "CCSD(T)": 73.3, "ωB97M-V in C-PCM": 64.8}, {"member": "two HF", "ωB97M-V": 39.6, "PBE0-D3(BJ)": 49.8, "r²SCAN-D4": 40.6, "LC-ωPBE-D3(BJ)": 47.1, "ωB97M-V in C-PCM": 41.6}, {"member": "H₂F₃⁻", "ωB97M-V": 37.6, "PBE0-D3(BJ)": 50.5, "r²SCAN-D4": 35.8, "LC-ωPBE-D3(BJ)": 46.6, "ωB97M-V in C-PCM": 58.1}, {"member": "HF with H₃O⁺", "ωB97M-V": 28.3, "PBE0-D3(BJ)": 35.9, "r²SCAN-D4": 30.6, "LC-ωPBE-D3(BJ)": 32.8, "ωB97M-V in C-PCM": 26.5}, {"member": "F⁻ with NH₄⁺", "ωB97M-V": 56.4, "PBE0-D3(BJ)": 58.4, "r²SCAN-D4": 53.0, "LC-ωPBE-D3(BJ)": 63.3, "ωB97M-V in C-PCM": 55.1}, {"member": "HF₂⁻ with NH₄⁺", "ωB97M-V": 57.2, "PBE0-D3(BJ)": 59.4, "r²SCAN-D4": 51.9, "LC-ωPBE-D3(BJ)": 57.6, "ωB97M-V in C-PCM": 65.2}, {"member": "HF with HCl", "ωB97M-V": 24.7, "PBE0-D3(BJ)": 36.4, "r²SCAN-D4": 30.5, "LC-ωPBE-D3(BJ)": 30.9}, {"member": "HF with acetic acid", "ωB97M-V": 32.2, "PBE0-D3(BJ)": 42.1, "r²SCAN-D4": 32.9, "LC-ωPBE-D3(BJ)": 36.9, "ωB97M-V in C-PCM": 43.1}, {"member": "water, helped by HF", "ωB97M-V": 61.4, "PBE0-D3(BJ)": 67.0, "r²SCAN-D4": 60.5, "LC-ωPBE-D3(BJ)": 65.2, "ωB97M-V in C-PCM": 66.3}, {"member": "water, helped by F⁻", "ωB97M-V": 107.5, "PBE0-D3(BJ)": 108.0, "r²SCAN-D4": 101.5, "LC-ωPBE-D3(BJ)": 108.5, "ωB97M-V in C-PCM": 105.7}, {"member": "H₃PO₄", "ωB97M-V": 43.0, "PBE0-D3(BJ)": 41.4, "r²SCAN-D4": 41.1, "LC-ωPBE-D3(BJ)": 42.0, "ωB97M-V in C-PCM": 47.1}, {"member": "H₂PO₄⁻", "ωB97M-V": 53.3, "PBE0-D3(BJ)": 52.1, "r²SCAN-D4": 45.9, "LC-ωPBE-D3(BJ)": 50.3, "ωB97M-V in C-PCM": 55.2}, {"member": "H₃PO₄ with H₃O⁺", "ωB97M-V": 49.6, "PBE0-D3(BJ)": 49.1, "r²SCAN-D4": 53.4, "LC-ωPBE-D3(BJ)": 47.6}, {"member": "water, helped by H₃PO₄", "ωB97M-V": 54.1, "PBE0-D3(BJ)": 56.4, "r²SCAN-D4": 54.8, "LC-ωPBE-D3(BJ)": 48.6, "ωB97M-V in C-PCM": 65.9}, {"member": "water, helped by H₂PO₄⁻", "ωB97M-V": 75.9, "PBE0-D3(BJ)": 75.9, "LC-ωPBE-D3(BJ)": 74.9, "ωB97M-V in C-PCM": 82.1}, {"member": "H₂SO₄", "ωB97M-V": 19.1, "PBE0-D3(BJ)": 25.1, "r²SCAN-D4": 24.3, "LC-ωPBE-D3(BJ)": 20.3, "ωB97M-V in C-PCM": 11.3}, {"member": "water, helped by H₂SO₄", "ωB97M-V": 32.0, "PBE0-D3(BJ)": 38.1, "r²SCAN-D4": 37.1, "LC-ωPBE-D3(BJ)": 31.5}, {"member": "HCl", "ωB97M-V": 42.3, "PBE0-D3(BJ)": 52.7, "r²SCAN-D4": 52.2, "LC-ωPBE-D3(BJ)": 47.1, "ωB97M-V in C-PCM": 41.4}, {"member": "NH₃", "ωB97M-V": 89.4, "PBE0-D3(BJ)": 91.1, "r²SCAN-D4": 87.5, "LC-ωPBE-D3(BJ)": 88.4, "ωB97M-V in C-PCM": 104.0}, {"member": "water, helped by NH₃", "ωB97M-V": 70.5, "PBE0-D3(BJ)": 66.2, "r²SCAN-D4": 56.3, "LC-ωPBE-D3(BJ)": 67.9, "ωB97M-V in C-PCM": 80.2}, {"member": "water, helped by NH₄⁺", "ωB97M-V": 93.4, "PBE0-D3(BJ)": 94.3, "r²SCAN-D4": 88.7, "LC-ωPBE-D3(BJ)": 98.2, "ωB97M-V in C-PCM": 96.9}, {"member": "water, helped by ethylenediamine", "ωB97M-V": 63.4, "LC-ωPBE-D3(BJ)": 65.3, "ωB97M-V in C-PCM": 67.8}, {"member": "OH⁻ with N(CH₃)₄⁺", "ωB97M-V": 44.3, "PBE0-D3(BJ)": 45.9, "r²SCAN-D4": 39.8, "LC-ωPBE-D3(BJ)": 46.1, "ωB97M-V in C-PCM": 44.5}, {"member": "NH₂O⁻", "ωB97M-V": 41.3, "PBE0-D3(BJ)": 48.2, "r²SCAN-D4": 36.7, "LC-ωPBE-D3(BJ)": 50.5, "ωB97M-V in C-PCM": 40.3}, {"member": "NH₂OH, by its O", "ωB97M-V": 65.5, "PBE0-D3(BJ)": 58.2, "r²SCAN-D4": 52.2, "LC-ωPBE-D3(BJ)": 59.4, "ωB97M-V in C-PCM": 73.7}, {"member": "HO₂⁻, keeping its O–O bond", "PBE0-D3(BJ)": 59.2, "r²SCAN-D4": 45.9, "LC-ωPBE-D3(BJ)": 63.8, "ωB97M-V in C-PCM": 59.2}, {"member": "H₂O₂, keeping its O–O bond", "ωB97M-V": 95.2, "PBE0-D3(BJ)": 92.8, "r²SCAN-D4": 83.0, "LC-ωPBE-D3(BJ)": 96.6, "ωB97M-V in C-PCM": 96.5}, {"member": "acetic acid", "ωB97M-V": 54.6, "PBE0-D3(BJ)": 56.3, "r²SCAN-D4": 49.8, "LC-ωPBE-D3(BJ)": 56.8, "ωB97M-V in C-PCM": 65.4}, {"member": "water, helped by acetic acid", "ωB97M-V": 66.3, "PBE0-D3(BJ)": 67.2, "r²SCAN-D4": 60.6, "LC-ωPBE-D3(BJ)": 68.0, "ωB97M-V in C-PCM": 72.2}]}, {"quantity": "the free energy of the whole reaction with the neutral reagent, between separate molecules with no explicit water at 25 °C, in kJ/mol", "methods_and_checks": ["Each cluster is a free molecule, whose name gives the bond that breaks after a dash, or as atoms 1 and 2 of its SMILES, and one step's rate isn't a film's etch rate. The functionals' values are def2-TZVPD single points by PySCF 2.15.1, in SMD water unless another continuum is named, on B3LYP-D4's structures, which a learned potential proposed, and with B3LYP-D4's vibrations. Any CCSD(T) is Psi4 1.11's DLPNO, with MP2's correction to the basis limit and ωB97M-V's solvation. The separate reactants are the cluster alone, and the etchant with its waters, each at 1 mol/L but for water, which is pure.", "Against eight measured equilibria, ωB97M-V's net reactions are 28 kJ/mol (109%) too favourable for the four in which HF replaces a borate's OH, and 6 (47%) off on average for the rest.", {"for": ["HF"], "about": "Against the NBS tables (Wagman et al., J. Phys. Chem. Ref. Data 11, Suppl. 2, 1982), ωB97M-V in SMD hydrates a lone HF 14 kJ/mol (43%) too weakly, and a water 4 kJ/mol (16%) too strongly, which by itself makes the side with HF too high."}], "members": [{"member": "water", "ωB97M-V": -36.5, "PBE0-D3(BJ)": -31.5, "r²SCAN-D4": -39.7, "LC-ωPBE-D3(BJ)": -28.9, "CCSD(T)": -36.4, "ωB97M-V in C-PCM": -41.7}, {"member": "HF", "ωB97M-V": -74.9, "PBE0-D3(BJ)": -68.6, "r²SCAN-D4": -79.8, "LC-ωPBE-D3(BJ)": -66.6, "CCSD(T)": -74.7, "ωB97M-V in C-PCM": -76.6}, {"member": "H₃PO₄", "ωB97M-V": -39.9, "PBE0-D3(BJ)": -37.2, "r²SCAN-D4": -40.9, "LC-ωPBE-D3(BJ)": -38.7, "CCSD(T)": -39.6, "ωB97M-V in C-PCM": -39.7}, {"member": "H₂SO₄", "note": "The form of O=S(=O)(O)O[Si](O)(N[SiH3])N[SiH3] that is used has NH₂(Si)(Si) and O(S) in place of the named form's NH(Si)(Si) and OH(S), since none was found that is clearly lower by ωB97M-V.", "ωB97M-V": -54.1, "PBE0-D3(BJ)": -52.9, "r²SCAN-D4": -56.5, "LC-ωPBE-D3(BJ)": -54.6, "CCSD(T)": -55.3, "ωB97M-V in C-PCM": -48.5}, {"member": "HCl", "ωB97M-V": -30.8, "PBE0-D3(BJ)": -31.5, "r²SCAN-D4": -33.4, "LC-ωPBE-D3(BJ)": -25.9, "CCSD(T)": -31.3, "ωB97M-V in C-PCM": -29.5}, {"member": "NH₃", "ωB97M-V": 11.2, "PBE0-D3(BJ)": 13.5, "r²SCAN-D4": 10.1, "LC-ωPBE-D3(BJ)": 15.8, "CCSD(T)": 10.9, "ωB97M-V in C-PCM": 10.9}, {"member": "NH₂OH, by its O", "ωB97M-V": -25.4, "PBE0-D3(BJ)": -19.3, "r²SCAN-D4": -28.7, "LC-ωPBE-D3(BJ)": -17.0, "CCSD(T)": -25.6, "ωB97M-V in C-PCM": -26.3}, {"member": "H₂O₂, keeping its O–O bond", "ωB97M-V": -16.9, "PBE0-D3(BJ)": -10.7, "r²SCAN-D4": -22.4, "LC-ωPBE-D3(BJ)": -7.0, "CCSD(T)": -17.7, "ωB97M-V in C-PCM": -21.4}, {"member": "acetic acid", "ωB97M-V": -15.2, "PBE0-D3(BJ)": -9.4, "r²SCAN-D4": -16.9, "LC-ωPBE-D3(BJ)": -8.5, "CCSD(T)": -15.6, "ωB97M-V in C-PCM": -19.3}], "agreement": {"margin": 4.0, "all methods": {"on_each_member's_sign": {"agree": 9, "disagree": 0}, "on_each_pair's_order": {"agree": 32, "disagree": 0, "too_close_to_tell": 4}}, "PBE0-D3(BJ) against ωB97M-V": {"on_each_member's_sign": {"agree": 9, "disagree": 0}, "on_each_pair's_order": {"agree": 33, "disagree": 0, "too_close_to_tell": 3}, "mean_difference": 3.88, "mean_absolute_difference_as_percent_of_the_mean_size": 11.9, "mean_absolute_difference_in_changes_between_members_as_percent_of_their_mean_size": 10.4}, "r²SCAN-D4 against ωB97M-V": {"on_each_member's_sign": {"agree": 9, "disagree": 0}, "on_each_pair's_order": {"agree": 34, "disagree": 0, "too_close_to_tell": 2}, "mean_difference": -2.86, "mean_absolute_difference_as_percent_of_the_mean_size": 8.4, "mean_absolute_difference_in_changes_between_members_as_percent_of_their_mean_size": 6.4}, "LC-ωPBE-D3(BJ) against ωB97M-V": {"on_each_member's_sign": {"agree": 9, "disagree": 0}, "on_each_pair's_order": {"agree": 33, "disagree": 0, "too_close_to_tell": 3}, "mean_difference": 5.68, "mean_absolute_difference_as_percent_of_the_mean_size": 17.1, "mean_absolute_difference_in_changes_between_members_as_percent_of_their_mean_size": 14.1}, "CCSD(T) against ωB97M-V": {"on_each_member's_sign": {"agree": 9, "disagree": 0}, "on_each_pair's_order": {"agree": 34, "disagree": 0, "too_close_to_tell": 2}, "mean_difference": -0.311, "mean_absolute_difference_as_percent_of_the_mean_size": 1.3, "mean_absolute_difference_in_changes_between_members_as_percent_of_their_mean_size": 2.0}, "ωB97M-V in C-PCM against ωB97M-V": {"on_each_member's_sign": {"agree": 9, "disagree": 0}, "on_each_pair's_order": {"agree": 33, "disagree": 0, "too_close_to_tell": 3}, "mean_difference": -1.07, "mean_absolute_difference_as_percent_of_the_mean_size": 7.8, "mean_absolute_difference_in_changes_between_members_as_percent_of_their_mean_size": 13.6}}}]}